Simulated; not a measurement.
{"formula": "Na4O(CO3)", "space_group": "P1", "property": "band gap", "method": {"name": "HSE06, without phonons or spin–orbit coupling, but for the values that name the coupling", "program": "dft", "known_error": "In our tests on 150 semiconductors to which it gave 1 to 4 eV, HSE06 missed the measured gap by 0.3 eV on average, and was up to about 1 eV too narrow in ionic ones."}, "notes": ["Coordinates of k are in the reciprocal axes of the conventional cell."], "caution": "The crystal's structure or ground state is in some doubt; see the notes after the results.", "structure": {"cell": {"a": 3.602, "b": 5.579, "c": 6.472, "alpha": 88.29, "beta": 81.78, "gamma": 79.68}, "sites": [["Na", "1a", 0, 0, 0], ["Na", "1a", 0.118, 0.3521, 0.376], ["Na", "1a", 0.4561, 0.425, 0.7805], ["Na", "1a", 0.631, -0.027, 0.5773], ["C", "1a", 0.4517, 0.7372, 0.248], ["O", "1a", 0.0395, 0.1863, 0.6996], ["O", "1a", 0.5363, 0.6225, 0.4161], ["O", "1a", 0.4622, -0.0311, 0.2293], ["O", "1a", 0.3495, 0.6248, 0.1009]], "relaxed_in": "r²SCAN", "starting_structure": "a calculated one from the Alexandria database"}, "values": {"band_gap_eV": 3.27, "gap_type": "direct", "valence_top_at": "Γ", "conduction_bottom_at": "Γ", "least_direct_gap_eV": 3.27, "band_gap_with_spin_orbit_eV": 3.27}, "ground_state": {"method": "r²SCAN", "program": "dft", "energy_above_hull_meV_per_atom": 50, "band_gap_eV": 2.29, "magnetic_order": "none"}, "notes_on_the_results": {"notes": ["The valence bands are as high at the zone-boundary point k = (0, 0.5, 0.5), to within 0.01 eV.", "Spin–orbit coupling doesn't change the gap in r²SCAN on this structure, and so is taken not to change HSE06's.", "The remaining notes are on the crystal's structure and ground state.", "The crystal's relaxation moved far from the starting structure."]}, "run_times": {"this_property": ["HSE06 single point with band energies (9 atoms, 72 k-points, bands at 5 k-points): 21 s on 16 vCPUs (Intel Xeon).", "r²SCAN+SOC single point with band energies (9 atoms, 72 k-points, with a search for the band edges over many further k-points): 28 s on 16 vCPUs (Intel Xeon).", "Together these used 13 vCPU-minutes.", "Of these, the runs added for a study of the band edges with spin–orbit coupling (methods run: r²SCAN+SOC) used 7.5 vCPU-minutes.", "A calculation may also rest on runs that weren't added for it."]}}